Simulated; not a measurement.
{"material": "amorphous B₀.₉Al₀.₁O₁.₅ on GaN", "family": "amorphous insulators on GaN and silicon carbide", "design": {"channel": "GaN", "host": "B", "guest": "Al", "share": 0.1, "nitrogen": 0}, "what": "one cell of amorphous B₀.₉Al₀.₁O₁.₅", "formula": "Al5B47O78", "method": "Quenched from the melt with the learned potential PET-MAD, which also gave the vibrations, and relaxed with its cell in r²SCAN (our DFT code). The gap with vibrations is from one snapshot, so its difference from the gap at rest is noisy. A gap is at Γ. It passes over one filled level for every 20 anions, and up to as many empty ones that are spread over fewer than ten atoms. The optical permittivity is from r²SCAN in VASP.", "check_against_measurements": {"summary": "Barriers for holes were compared with 18 photoemission values from three groups, mostly of simple oxides on GaN. A change of insulator within one group's values was 0.63 eV off, against 1.03 eV for predicting no change, but among the metal oxides alone it was hardly better than predicting no change. Barriers for electrons failed the same check (1.6 eV off, no better than no change), and oxynitrides, the interface's own dipole and the other properties are unchecked.", "properties": {"barrier for holes": {"bar": "missed, with an error in a change of 0.63 eV, where 0.5 was allowed and predicting no change gives 1.03", "least_change_taken_as_resolved": "0.65 eV"}}, "failed": {"barrier for electrons": "an error in a change of 1.63 eV, against a bar of 0.50 and 1.60 for predicting no change"}}, "known_limit": "Against 12 measured cases on GaN and SiC, ten of this method's conduction edges were within about 0.8 eV, as often high as low. MgO's was about 3 eV too low, and that of an oxide of Al and Ti 1.5 eV too high. So a change in the barrier for electrons between insulators was no better than predicting none.", "caveats": ["By our own rule, a cell is partly crystallised if its cations' strongest Bragg peak is over half a perfect crystal's. Glassy ones have 0.15 to 0.4 of it, and some lie between.", "The hybrid's gaps of these glasses can miss those of real films by about 2 eV either way. Silica's is 9.9 eV against a measured 8.9 (Afanas'ev and Stesmans, 2000), and MgO's barriers on GaN are 2.3 eV for holes and 0.1 for electrons, against a measured 1.2 and 2.8 (Supardan and colleagues, 2019)."], "quench_ps": 14.1, "partly_crystallised": false, "density_g_cm3": 1.519, "optical_permittivity_zz": 1.925, "gap_ev": {"r2scan": 6.078, "hse06": 7.13, "dielectric_dependent_pbe0": 10.575, "dielectric_dependent_pbe0_with_vibrations": 10.049}, "cations": {"Al": {"anions_around": 4.4, "median_bond_angstrom": 1.766}, "B": {"anions_around": 3.043, "median_bond_angstrom": 1.365}}, "largest_force_left_ev_angstrom": 0.046, "structure_from_learned_potential": {"lattice_angstrom": [[12.519, 0.0, 0.0], [0.0, 12.519, 0.0], [0.0, 0.0, 12.519]], "sites_fractional": [["O", 0.4058, 0.9805, 0.3143], ["B", 0.0019, 0.933, 0.9045], ["B", 0.1427, 0.7747, 0.5883], ["O", 0.2983, 0.1307, 0.5749], ["O", 0.0102, 0.8286, 0.9244], ["O", 0.5778, 0.4342, 0.069], ["O", 0.6302, 0.1324, 0.9127], ["O", 0.5586, 0.0028, 0.0319], ["B", 0.6767, 0.2155, 0.1747], ["O", 0.4562, 0.0375, 0.5458], ["B", 0.9404, 0.013, 0.2488], ["O", 0.4149, 0.4899, 0.7031], ["O", 0.4696, 0.6118, 0.4409], ["B", 0.0303, 0.7102, 0.1611], ["O", 0.9356, 0.6417, 0.4245], ["O", 0.0955, 0.7912, 0.1343], ["O", 0.7904, 0.9558, 0.4866], ["O", 0.3939, 0.5018, 0.0722], ["B", 0.2152, 0.3569, 0.0227], ["O", 0.1307, 0.2111, 0.5451], ["O", 0.9612, 0.6216, 0.8464], ["O", 0.2681, 0.6637, 0.3143], ["B", 0.947, 0.6305, 0.3188], ["O", 0.6317, 0.52, 0.4775], ["O", 0.0433, 0.3272, 0.6607], ["B", 0.9063, 0.546, 0.7938], ["O", 0.5917, 0.1564, 0.1402], ["O", 0.5641, 0.6402, 0.8142], ["B", 0.0236, 0.4066, 0.7336], ["B", 0.6984, 0.6052, 0.4669], ["B", 0.8848, 0.9836, 0.4399], ["B", 0.354, 0.0347, 0.5763], ["O", 0.5045, 0.8451, 0.7286], ["O", 0.9467, 0.0965, 0.18], ["B", 0.8822, 0.2596, 0.9845], ["O", 0.6626, 0.3219, 0.1917], ["B", 0.5782, 0.0388, 0.9308], ["B", 0.461, 0.7666, 0.6732], ["O", 0.9049, 0.9855, 0.9007], ["B", 0.2118, 0.9509, 0.6749], ["O", 0.7842, 0.2216, 0.9548], ["O", 0.573, 0.9907, 0.4035], ["B", 0.5231, 0.5245, 0.4841], ["B", 0.9745, 0.7063, 0.5046], ["B", 0.0996, 0.313, 0.5702], ["O", 0.2049, 0.6795, 0.7869], ["O", 0.714, 0.658, 0.9288], ["B", 0.5505, 0.9989, 0.5104], ["O", 0.4843, 0.7498, 0.5698], ["B", 0.8715, 0.0298, 0.8061], ["O", 0.0906, 0.9951, 0.8847], ["O", 0.235, 0.5424, 0.4556], ["O", 0.0303, 0.6697, 0.2625], ["B", 0.5148, 0.9884, 0.3119], ["O", 0.919, 0.0041, 0.7122], ["B", 0.3444, 0.494, 0.9609], ["B", 0.2677, 0.5601, 0.3526], ["B", 0.4903, 0.4702, 0.0217], ["B", 0.7732, 0.5661, 0.9165], ["B", 0.7954, 0.74, 0.5773], ["O", 0.9512, 0.484, 0.7134], ["B", 0.3907, 0.4512, 0.6074], ["O", 0.2603, 0.3348, 0.1172], ["O", 0.7849, 0.0965, 0.8082], ["O", 0.1414, 0.9725, 0.1161], ["O", 0.9477, 0.3024, 0.9094], ["O", 0.1179, 0.8709, 0.6371], ["O", 0.2611, 0.9613, 0.9659], ["O", 0.4773, 0.3652, 0.2164], ["B", 0.313, 0.7592, 0.3334], ["B", 0.1913, 0.1344, 0.5894], ["O", 0.7224, 0.6651, 0.1749], ["O", 0.7093, 0.6544, 0.3682], ["O", 0.1526, 0.6439, 0.964], ["O", 0.2919, 0.4794, 0.2881], ["Al", 0.3506, 0.4136, 0.1856], ["O", 0.1428, 0.0507, 0.6474], ["O", 0.2852, 0.8423, 0.2665], ["O", 0.8005, 0.5278, 0.8173], ["O", 0.4669, 0.444, 0.5275], ["O", 0.265, 0.4217, 0.9477], ["O", 0.2399, 0.7305, 0.6102], ["O", 0.9792, 0.9827, 0.4917], ["O", 0.9091, 0.2545, 0.0898], ["O", 0.3842, 0.6992, 0.727], ["B", 0.275, 0.7037, 0.7085], ["O", 0.3016, 0.9441, 0.6076], ["B", 0.7529, 0.6376, 0.2727], ["O", 0.3276, 0.9759, 0.1409], ["B", 0.5692, 0.3724, 0.1635], ["B", 0.7205, 0.9196, 0.5594], ["O", 0.3851, 0.7784, 0.4141], ["O", 0.0803, 0.725, 0.5152], ["Al", 0.8337, 0.6079, 0.1096], ["O", 0.7725, 0.1663, 0.1935], ["O", 0.7496, 0.644, 0.5532], ["O", 0.6284, 0.9736, 0.5817], ["O", 0.5434, 0.9805, 0.8458], ["O", 0.1161, 0.3179, 0.9963], ["B", 0.3397, 0.9338, 0.241], ["B", 0.0782, 0.8973, 0.1595], ["Al", 0.0167, 0.979, 0.6226], ["O", 0.8155, 0.522, 0.0064], ["B", 0.2424, 0.9679, 0.0729], ["O", 0.6218, 0.8111, 0.876], ["Al", 0.0235, 0.6946, 0.9431], ["B", 0.1946, 0.9632, 0.8781], ["B", 0.225, 0.6394, 0.8879], ["O", 0.9623, 0.6696, 0.0816], ["O", 0.3278, 0.5948, 0.9024], ["O", 0.5678, 0.9852, 0.217], ["B", 0.8741, 0.1749, 0.1565], ["B", 0.5737, 0.049, 0.1293], ["O", 0.8604, 0.5859, 0.2611], ["O", 0.2388, 0.937, 0.7824], ["B", 0.0506, 0.3409, 0.9134], ["O", 0.1234, 0.3963, 0.5025], ["B", 0.6321, 0.7018, 0.8696], ["O", 0.4611, 0.4709, 0.9152], ["B", 0.2182, 0.4499, 0.5112], ["O", 0.2889, 0.4144, 0.5862], ["Al", 0.4449, 0.5738, 0.8061], ["B", 0.5556, 0.8769, 0.8192], ["O", 0.995, 0.9194, 0.2265], ["O", 0.8774, 0.0162, 0.3361], ["B", 0.7355, 0.1495, 0.8901], ["B", 0.4433, 0.7109, 0.4757], ["O", 0.7325, 0.822, 0.609], ["O", 0.9046, 0.7528, 0.574], ["O", 0.0802, 0.4018, 0.8278]]}, "structure_after_r2scan": {"lattice_angstrom": [[12.19, 0.149, -0.286], [0.149, 13.468, -0.266], [-0.286, -0.266, 12.608]], "sites_fractional": [["O", 0.3957, 0.903, 0.304], ["B", 0.9783, 0.8939, 0.8855], ["B", 0.1503, 0.7912, 0.6047], ["O", 0.272, 0.1405, 0.5768], ["O", 0.9696, 0.7989, 0.9074], ["O", 0.5795, 0.4088, 0.0385], ["O", 0.652, 0.1087, 0.9227], ["O", 0.5837, 0.9794, 0.0205], ["B", 0.6806, 0.1788, 0.1308], ["O", 0.4241, 0.0576, 0.5069], ["B", 0.9552, 0.0477, 0.2462], ["O", 0.4094, 0.5407, 0.7122], ["O", 0.4716, 0.6083, 0.4743], ["B", 0.0005, 0.7394, 0.1639], ["O", 0.939, 0.6702, 0.4308], ["O", 0.0564, 0.8149, 0.1281], ["O", 0.7851, 0.0361, 0.4688], ["O", 0.4035, 0.4949, 0.0763], ["B", 0.2066, 0.3791, 0.0154], ["O", 0.0991, 0.2204, 0.6124], ["O", 0.9531, 0.5887, 0.8743], ["O", 0.265, 0.6117, 0.3261], ["B", 0.9363, 0.6659, 0.3243], ["O", 0.6571, 0.5648, 0.5208], ["O", 0.046, 0.3902, 0.616], ["B", 0.8906, 0.5219, 0.8185], ["O", 0.5925, 0.1206, 0.1448], ["O", 0.5689, 0.6354, 0.8773], ["B", 0.0141, 0.4146, 0.7161], ["B", 0.704, 0.646, 0.4828], ["B", 0.8892, 0.037, 0.4309], ["B", 0.3346, 0.0534, 0.5647], ["O", 0.5624, 0.8112, 0.7408], ["O", 0.9694, 0.1143, 0.1697], ["B", 0.8747, 0.2669, 0.954], ["O", 0.6697, 0.2793, 0.1271], ["B", 0.6213, 0.0124, 0.9287], ["B", 0.4758, 0.7634, 0.6975], ["O", 0.8873, 0.9575, 0.8813], ["B", 0.2126, 0.9664, 0.6748], ["O", 0.7727, 0.2389, 0.9162], ["O", 0.5405, 0.0055, 0.3685], ["B", 0.5482, 0.546, 0.5244], ["B", 0.9806, 0.7383, 0.5053], ["B", 0.1133, 0.3157, 0.579], ["O", 0.2136, 0.7159, 0.8221], ["O", 0.7398, 0.6409, 0.9722], ["B", 0.5237, 0.0261, 0.4744], ["O", 0.464, 0.7481, 0.5925], ["B", 0.8656, 0.0143, 0.7944], ["O", 0.0758, 0.9364, 0.8619], ["O", 0.2534, 0.4948, 0.4594], ["O", 0.0052, 0.7202, 0.2696], ["B", 0.4824, 0.9623, 0.2854], ["O", 0.9069, 0.9883, 0.6994], ["B", 0.3364, 0.5089, 0.9707], ["B", 0.2883, 0.5171, 0.3619], ["B", 0.4883, 0.4587, 0.0112], ["B", 0.7787, 0.5383, 0.9546], ["B", 0.798, 0.8034, 0.5438], ["O", 0.9241, 0.4747, 0.7269], ["B", 0.4179, 0.4734, 0.6318], ["O", 0.2594, 0.3501, 0.1046], ["O", 0.8009, 0.0977, 0.804], ["O", 0.1429, 0.9648, 0.1114], ["O", 0.9337, 0.3254, 0.8933], ["O", 0.1224, 0.8889, 0.6277], ["O", 0.2491, 0.9177, 0.9601], ["O", 0.4909, 0.3348, 0.1794], ["B", 0.2974, 0.7058, 0.344], ["B", 0.17, 0.1419, 0.6147], ["O", 0.6941, 0.6627, 0.184], ["O", 0.6959, 0.6634, 0.3759], ["O", 0.1443, 0.6601, 0.9803], ["O", 0.3393, 0.45, 0.2999], ["Al", 0.3676, 0.4015, 0.1779], ["O", 0.133, 0.0556, 0.6607], ["O", 0.2747, 0.77, 0.2633], ["O", 0.7878, 0.5011, 0.854], ["O", 0.5128, 0.4675, 0.575], ["O", 0.2439, 0.4553, 0.9557], ["O", 0.2462, 0.7538, 0.6467], ["O", 0.9808, 0.0122, 0.4877], ["O", 0.9195, 0.2324, 0.0469], ["O", 0.3972, 0.7274, 0.768], ["B", 0.284, 0.7338, 0.7455], ["O", 0.3012, 0.9687, 0.6073], ["B", 0.7376, 0.6477, 0.2808], ["O", 0.3126, 0.8778, 0.1299], ["B", 0.5777, 0.3386, 0.1198], ["B", 0.7132, 0.9812, 0.517], ["O", 0.3494, 0.7413, 0.4369], ["O", 0.0878, 0.732, 0.5375], ["Al", 0.8097, 0.6222, 0.1119], ["O", 0.7824, 0.1345, 0.1274], ["O", 0.7556, 0.711, 0.5515], ["O", 0.6124, 0.0204, 0.5432], ["O", 0.6217, 0.9491, 0.8414], ["O", 0.11, 0.3361, 0.9809], ["B", 0.3278, 0.8516, 0.2333], ["B", 0.0665, 0.9137, 0.1593], ["Al", 0.0106, 0.9821, 0.6159], ["O", 0.8171, 0.5044, 0.0478], ["B", 0.2334, 0.9188, 0.0661], ["O", 0.6646, 0.7886, 0.9046], ["Al", 0.0042, 0.6846, 0.9528], ["B", 0.1869, 0.9327, 0.8684], ["B", 0.2245, 0.6634, 0.9145], ["O", 0.9399, 0.6824, 0.0882], ["O", 0.3266, 0.6112, 0.929], ["O", 0.5143, 0.9676, 0.1845], ["B", 0.8878, 0.1639, 0.1149], ["B", 0.5669, 0.0251, 0.1179], ["O", 0.8526, 0.6144, 0.2684], ["O", 0.2447, 0.9459, 0.7799], ["B", 0.0424, 0.3493, 0.8942], ["O", 0.1877, 0.3369, 0.5071], ["B", 0.653, 0.6888, 0.9147], ["O", 0.4432, 0.4766, 0.911], ["B", 0.2599, 0.4135, 0.5209], ["O", 0.3343, 0.4096, 0.6044], ["Al", 0.4426, 0.5937, 0.8341], ["B", 0.6134, 0.8489, 0.8322], ["O", 0.9987, 0.9527, 0.2337], ["O", 0.8947, 0.0719, 0.3307], ["B", 0.7422, 0.1471, 0.8796], ["B", 0.4256, 0.6978, 0.5023], ["O", 0.7298, 0.8822, 0.5384], ["O", 0.9121, 0.8108, 0.5469], ["O", 0.0784, 0.3827, 0.8012]]}, "run_times": ["r²SCAN and HSE06 on the channel's crystal in our DFT code (4 atoms): 11 s on 16 vCPUs (Intel Xeon).", "melt, quench and vibrations of the glass with PET-MAD, 6 runs (130 atoms): 1,109 to 1,446 s each on 4 vCPUs (Intel Xeon).", "r²SCAN relaxation of the glass in our DFT code, 6 runs (130 atoms): 233 to 2,054 s each on 16 vCPUs (AMD EPYC, Intel Xeon).", "levels of the glass in our DFT code, once with HSE06 and twice with dielectric-dependent PBE0, 6 runs (130 atoms): 219 to 491 s each on 16 vCPUs (AMD EPYC, Intel Xeon).", "melt and quench of the insulator on the channel with PET-MAD, 10 runs (312 atoms): 890 to 2,368 s each on 16 vCPUs (AMD EPYC, Intel Xeon).", "r²SCAN relaxation of the stack in our DFT code, 10 runs (402 atoms): 534 to 1,299 s each on 16 vCPUs (AMD EPYC, Intel Xeon)."]}